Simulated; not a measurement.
{"material": "amorphous Zr₀.₇Si₀.₃O₂ on 4H-SiC", "family": "amorphous insulators on GaN and silicon carbide", "design": {"channel": "4H-SiC", "host": "Zr", "guest": "Si", "share": 0.3, "nitrogen": 0}, "what": "one cell of amorphous Zr₀.₇Si₀.₃O₂", "formula": "Zr24O68Si10", "method": "Quenched from the melt with the learned potential PET-MAD, which also gave the vibrations, and relaxed with its cell in r²SCAN (our DFT code). The gap with vibrations is from one snapshot, so its difference from the gap at rest is noisy. A gap is at Γ. It passes over one filled level for every 20 anions, and up to as many empty ones that are spread over fewer than ten atoms. The optical permittivity is from r²SCAN in VASP.", "check_against_measurements": {"summary": "Barriers for holes were compared with 18 photoemission values from three groups, mostly of simple oxides on GaN. A change of insulator within one group's values was 0.63 eV off, against 1.03 eV for predicting no change, but among the metal oxides alone it was hardly better than predicting no change. Barriers for electrons failed the same check (1.6 eV off, no better than no change), and oxynitrides, the interface's own dipole and the other properties are unchecked.", "properties": {"barrier for holes": {"bar": "missed, with an error in a change of 0.63 eV, where 0.5 was allowed and predicting no change gives 1.03", "least_change_taken_as_resolved": "0.65 eV"}}, "failed": {"barrier for electrons": "an error in a change of 1.63 eV, against a bar of 0.50 and 1.60 for predicting no change"}}, "known_limit": "Against 12 measured cases on GaN and SiC, ten of this method's conduction edges were within about 0.8 eV, as often high as low. MgO's was about 3 eV too low, and that of an oxide of Al and Ti 1.5 eV too high. So a change in the barrier for electrons between insulators was no better than predicting none.", "caveats": ["By our own rule, a cell is partly crystallised if its cations' strongest Bragg peak is over half a perfect crystal's. Glassy ones have 0.15 to 0.4 of it, and some lie between.", "The hybrid's gaps of these glasses can miss those of real films by about 2 eV either way. Silica's is 9.9 eV against a measured 8.9 (Afanas'ev and Stesmans, 2000), and MgO's barriers on GaN are 2.3 eV for holes and 0.1 for electrons, against a measured 1.2 and 2.8 (Supardan and colleagues, 2019)."], "quench_ps": 14.1, "partly_crystallised": false, "density_g_cm3": 4.641, "optical_permittivity_zz": 3.904, "gap_ev": {"r2scan": 4.407, "hse06": 5.536, "dielectric_dependent_pbe0": 6.369, "dielectric_dependent_pbe0_with_vibrations": 6.123}, "cations": {"Si": {"anions_around": 4.0, "median_bond_angstrom": 1.632}, "Zr": {"anions_around": 6.5, "median_bond_angstrom": 2.149}}, "largest_force_left_ev_angstrom": 0.046, "structure_from_learned_potential": {"lattice_angstrom": [[10.882, 0.0, 0.0], [0.0, 10.882, 0.0], [0.0, 0.0, 10.882]], "sites_fractional": [["O", 0.9004, 0.3315, 0.1343], ["O", 0.7836, 0.4823, 0.3339], ["O", 0.551, 0.1015, 0.6449], ["O", 0.9933, 0.4213, 0.7716], ["Zr", 0.5587, 0.4449, 0.8952], ["Zr", 0.8411, 0.5824, 0.5108], ["O", 0.7361, 0.446, 0.9492], ["Zr", 0.2111, 0.139, 0.9408], ["O", 0.5007, 0.3278, 0.7444], ["O", 0.7242, 0.8285, 0.9231], ["Si", 0.0817, 0.9402, 0.1186], ["O", 0.536, 0.9843, 0.9528], ["Zr", 0.4602, 0.5956, 0.1445], ["O", 0.7737, 0.0422, 0.0152], ["O", 0.5943, 0.6411, 0.2813], ["Si", 0.1882, 0.5884, 0.299], ["Zr", 0.9034, 0.0421, 0.8679], ["Zr", 0.0681, 0.812, 0.6394], ["O", 0.3746, 0.7489, 0.0718], ["Zr", 0.3953, 0.9414, 0.1001], ["O", 0.2709, 0.9405, 0.9533], ["Zr", 0.7805, 0.2718, 0.0175], ["O", 0.0135, 0.871, 0.4686], ["Si", 0.724, 0.1503, 0.3127], ["O", 0.7223, 0.0214, 0.7773], ["O", 0.0377, 0.0345, 0.0118], ["O", 0.0845, 0.8008, 0.0608], ["O", 0.9365, 0.6011, 0.027], ["O", 0.5676, 0.4272, 0.2049], ["O", 0.342, 0.0322, 0.433], ["O", 0.2756, 0.5415, 0.1864], ["O", 0.1812, 0.2288, 0.5998], ["O", 0.3724, 0.8577, 0.2891], ["Si", 0.4818, 0.6945, 0.7154], ["O", 0.111, 0.0754, 0.391], ["O", 0.4166, 0.4363, 0.0274], ["O", 0.2173, 0.7472, 0.5415], ["O", 0.9752, 0.6471, 0.6232], ["O", 0.6194, 0.1975, 0.4065], ["O", 0.1492, 0.2585, 0.0657], ["Zr", 0.9564, 0.3651, 0.3089], ["Zr", 0.2427, 0.7526, 0.9308], ["Si", 0.6978, 0.0709, 0.6374], ["Si", 0.4531, 0.967, 0.3551], ["O", 0.5666, 0.8153, 0.7214], ["O", 0.2122, 0.9799, 0.1822], ["O", 0.5731, 0.4588, 0.4466], ["Zr", 0.896, 0.3261, 0.6492], ["O", 0.1516, 0.733, 0.2929], ["Zr", 0.2594, 0.2162, 0.4072], ["Zr", 0.5063, 0.1293, 0.8298], ["O", 0.5717, 0.9009, 0.4081], ["O", 0.6821, 0.2015, 0.1788], ["O", 0.8283, 0.6598, 0.8134], ["O", 0.7286, 0.7079, 0.5701], ["O", 0.4336, 0.6612, 0.5768], ["O", 0.7676, 0.0042, 0.3097], ["O", 0.395, 0.2937, 0.5269], ["Zr", 0.003, 0.5861, 0.8364], ["Si", 0.6357, 0.4959, 0.3196], ["O", 0.7709, 0.9717, 0.5545], ["O", 0.7508, 0.4383, 0.6167], ["O", 0.552, 0.5727, 0.767], ["Si", 0.1047, 0.1095, 0.6505], ["O", 0.9677, 0.1345, 0.5902], ["O", 0.9279, 0.902, 0.7451], ["O", 0.5868, 0.2553, 0.9607], ["O", 0.0787, 0.1214, 0.7981], ["Si", 0.6667, 0.935, 0.0111], ["Zr", 0.7615, 0.649, 0.9857], ["O", 0.8587, 0.2198, 0.8567], ["O", 0.1633, 0.9779, 0.6246], ["O", 0.165, 0.568, 0.9506], ["O", 0.9544, 0.4135, 0.4989], ["O", 0.2618, 0.5095, 0.6513], ["O", 0.3636, 0.7178, 0.8039], ["Zr", 0.4899, 0.2405, 0.1553], ["O", 0.5774, 0.6102, 0.0095], ["O", 0.2505, 0.332, 0.8704], ["Zr", 0.2262, 0.4162, 0.0344], ["O", 0.3363, 0.1395, 0.7852], ["Zr", 0.3086, 0.3349, 0.6928], ["O", 0.1237, 0.3139, 0.3397], ["O", 0.8535, 0.717, 0.3572], ["O", 0.7971, 0.7538, 0.1403], ["O", 0.7438, 0.2116, 0.6188], ["O", 0.4782, 0.0603, 0.2367], ["Zr", 0.9691, 0.709, 0.1943], ["Zr", 0.5854, 0.3133, 0.5558], ["Zr", 0.7498, 0.8149, 0.7149], ["Zr", 0.1919, 0.9057, 0.3768], ["O", 0.8591, 0.2034, 0.3573], ["Si", 0.2937, 0.6177, 0.5517], ["O", 0.9931, 0.9147, 0.2372], ["O", 0.3568, 0.2787, 0.2647], ["O", 0.3817, 0.1427, 0.0327], ["O", 0.6051, 0.8806, 0.1387], ["O", 0.1068, 0.7414, 0.8055], ["Zr", 0.9288, 0.0258, 0.4266], ["O", 0.0471, 0.5392, 0.2679], ["Zr", 0.6999, 0.8152, 0.3021], ["O", 0.2673, 0.5523, 0.4182]]}, "structure_after_r2scan": {"lattice_angstrom": [[11.094, -0.125, 0.142], [-0.125, 10.661, 0.049], [0.142, 0.049, 10.767]], "sites_fractional": [["O", 0.909, 0.3218, 0.1255], ["O", 0.7927, 0.4946, 0.2938], ["O", 0.5572, 0.0947, 0.6479], ["O", 0.9962, 0.4214, 0.7708], ["Zr", 0.5691, 0.4454, 0.889], ["Zr", 0.8173, 0.5764, 0.509], ["O", 0.7403, 0.4466, 0.9565], ["Zr", 0.2097, 0.1332, 0.9345], ["O", 0.5012, 0.3203, 0.7453], ["O", 0.7225, 0.8265, 0.9275], ["Si", 0.0823, 0.9405, 0.1205], ["O", 0.538, 0.984, 0.9559], ["Zr", 0.4621, 0.5974, 0.143], ["O", 0.7733, 0.0448, 0.0145], ["O", 0.5935, 0.6423, 0.2789], ["Si", 0.1899, 0.5972, 0.3], ["Zr", 0.9062, 0.039, 0.8661], ["Zr", 0.057, 0.8007, 0.6405], ["O", 0.3761, 0.749, 0.067], ["Zr", 0.3888, 0.942, 0.0993], ["O", 0.2699, 0.9374, 0.949], ["Zr", 0.7835, 0.2688, 0.0152], ["O", 0.0149, 0.8715, 0.4671], ["Si", 0.7243, 0.1542, 0.3107], ["O", 0.7322, 0.0151, 0.7744], ["O", 0.0386, 0.0289, 0.0067], ["O", 0.0841, 0.7964, 0.0676], ["O", 0.933, 0.5962, 0.0495], ["O", 0.5622, 0.4251, 0.212], ["O", 0.3441, 0.0457, 0.4335], ["O", 0.2786, 0.5467, 0.1883], ["O", 0.1858, 0.2316, 0.5935], ["O", 0.3697, 0.8636, 0.2926], ["Si", 0.4796, 0.7021, 0.7125], ["O", 0.1152, 0.0813, 0.3863], ["O", 0.4267, 0.4326, 0.0269], ["O", 0.2158, 0.7501, 0.5478], ["O", 0.9523, 0.6546, 0.6033], ["O", 0.6176, 0.1979, 0.4036], ["O", 0.1496, 0.2479, 0.0672], ["Zr", 0.9557, 0.3691, 0.3012], ["Zr", 0.2403, 0.7468, 0.9311], ["Si", 0.7001, 0.0588, 0.6342], ["Si", 0.451, 0.9765, 0.3547], ["O", 0.5689, 0.8217, 0.7278], ["O", 0.2113, 0.9831, 0.1781], ["O", 0.6244, 0.4657, 0.4533], ["Zr", 0.8891, 0.322, 0.6586], ["O", 0.1526, 0.7435, 0.2994], ["Zr", 0.2582, 0.2294, 0.3973], ["Zr", 0.4979, 0.1268, 0.8301], ["O", 0.5644, 0.9113, 0.411], ["O", 0.6822, 0.2072, 0.1769], ["O", 0.8393, 0.6573, 0.8293], ["O", 0.7077, 0.6888, 0.5905], ["O", 0.433, 0.6723, 0.5714], ["O", 0.7657, 0.0066, 0.3074], ["O", 0.4041, 0.305, 0.5197], ["Zr", 0.0045, 0.5721, 0.8674], ["Si", 0.647, 0.4988, 0.3085], ["O", 0.7712, 0.9551, 0.5519], ["O", 0.7411, 0.4243, 0.6552], ["O", 0.5371, 0.5732, 0.7644], ["Si", 0.1048, 0.1088, 0.6405], ["O", 0.9704, 0.1325, 0.585], ["O", 0.9302, 0.8957, 0.7476], ["O", 0.5904, 0.2532, 0.958], ["O", 0.0804, 0.1174, 0.7909], ["Si", 0.6647, 0.936, 0.0135], ["Zr", 0.7647, 0.6501, 0.0011], ["O", 0.8607, 0.219, 0.8478], ["O", 0.162, 0.9754, 0.6097], ["O", 0.1661, 0.5578, 0.967], ["O", 0.9239, 0.4113, 0.4928], ["O", 0.2654, 0.5099, 0.6528], ["O", 0.3588, 0.7237, 0.7986], ["Zr", 0.492, 0.2449, 0.1444], ["O", 0.5821, 0.6105, 0.0073], ["O", 0.2572, 0.3303, 0.8729], ["Zr", 0.2383, 0.4038, 0.046], ["O", 0.3339, 0.1348, 0.7756], ["Zr", 0.314, 0.3328, 0.6902], ["O", 0.1213, 0.3252, 0.341], ["O", 0.838, 0.7254, 0.371], ["O", 0.8003, 0.7637, 0.1483], ["O", 0.7487, 0.1999, 0.6012], ["O", 0.4756, 0.0675, 0.2302], ["Zr", 0.9636, 0.7131, 0.2095], ["Zr", 0.5929, 0.3079, 0.5604], ["Zr", 0.7509, 0.8057, 0.7224], ["Zr", 0.1973, 0.9116, 0.3965], ["O", 0.8583, 0.2052, 0.3523], ["Si", 0.2952, 0.6226, 0.5532], ["O", 0.9857, 0.9225, 0.2363], ["O", 0.3446, 0.2865, 0.2394], ["O", 0.3823, 0.1438, 0.0203], ["O", 0.6037, 0.8796, 0.1437], ["O", 0.104, 0.7235, 0.8064], ["Zr", 0.931, 0.0229, 0.4177], ["O", 0.0505, 0.5461, 0.2735], ["Zr", 0.6923, 0.8223, 0.3075], ["O", 0.2679, 0.5588, 0.4185]]}, "run_times": ["r²SCAN and HSE06 on the channel's crystal in our DFT code (8 atoms): 8 s on 16 vCPUs (Intel Xeon).", "melt, quench and vibrations of the glass with PET-MAD, 6 runs (102 atoms): 1,764 to 1,959 s each on 4 vCPUs (AMD EPYC).", "r²SCAN relaxation of the glass in our DFT code, 6 runs (102 atoms): 129 to 312 s each on 16 vCPUs (AMD EPYC, Intel Xeon).", "levels of the glass in our DFT code, once with HSE06 and twice with dielectric-dependent PBE0, 6 runs (102 atoms): 191 to 314 s each on 16 vCPUs (AMD EPYC, Intel Xeon).", "melt and quench of the insulator on the channel with PET-MAD, 10 runs (279 atoms): 809 to 1,711 s each on 16 vCPUs (AMD EPYC, Intel Xeon).", "r²SCAN relaxation of the stack in our DFT code, 10 runs (375 atoms): 168 to 806 s each on 16 vCPUs (AMD EPYC, Intel Xeon)."]}